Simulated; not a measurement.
{"formula": "Fe3Co5", "space_group": "R-3m", "property": "electric field gradients and quadrupole couplings", "method": {"name": "r²SCAN", "program": "dft", "known_error": "In our tests on 74 crystals, none a known magnet or with a U, 83 quadrupole couplings lay typically 10% from the measured ones, but small ones can be far off, and in four salts with nearly degenerate d orbitals Fe's Mössbauer splittings were mostly 1.6 to 3 times too large."}, "notes": ["The gradients are for atoms at rest. Vzz is the tensor's principal value of largest size. A coupling is the size of eQVzz/h, for the isotope's tabulated quadrupole moment Q (Stone, IAEA, INDC(NDS)-0833, 2021). A site's number counts its element's sites in the structure's order.", "The gradients are those of the magnetic state, whose order, uneven filling of the orbitals or slight distortion can give a site a gradient or an asymmetry that the structure's symmetry forbids. Where it makes a site's atoms differ, the largest is given. An NQR line leaves out the hyperfine field of that order, which would split it.", "The remaining notes are on the crystal's structure and ground state.", "r²SCAN puts the magnetic metals Cr, Fe and Co too low in energy beside many of their compounds, so one that has been made can seem unstable, most of all where that element is among its competing phases.", "r²SCAN can give a metal moments that are too large, or that the real one lacks, and can choose the wrong order."], "caution": "Some of these results are doubtful; see the notes after them.", "values": {"sites": {"Fe1": {"Vzz_1e21_V_per_m2": -0.18, "asymmetry": 0.0}, "Fe2": {"Vzz_1e21_V_per_m2": -0.11, "asymmetry": 0.0}, "Co1": {"Vzz_1e21_V_per_m2": 1.12, "asymmetry": 0.0, "Vzz_axis": "along c (towards a neighbouring Co)", "isotope": "59Co", "quadrupole_coupling_size_MHz": 11.4, "highest_NQR_line_MHz": 2.44}, "Co2": {"Vzz_1e21_V_per_m2": -0.24, "asymmetry": 0.0, "Vzz_axis": "along c (towards a neighbouring Fe)", "isotope": "59Co", "quadrupole_coupling_size_MHz": 2.46, "highest_NQR_line_MHz": 0.528}, "Co3": {"Vzz_1e21_V_per_m2": 0.7, "asymmetry": 0.0, "Vzz_axis": "along c (along its bonds to Co and Fe)", "isotope": "59Co", "quadrupole_coupling_size_MHz": 7.11, "highest_NQR_line_MHz": 1.52}}}, "structure": {"cell": {"a": 3.997, "c": 19.585}, "sites": [["Fe", "3a", 0, 0, 0], ["Fe", "6c", 0, 0, 0.2496], ["Co", "3b", 0, 0, 0.5], ["Co", "6c", 0, 0, 0.1248], ["Co", "6c", 0, 0, 0.3751]], "relaxed_in": "r²SCAN", "starting_structure": "a calculated one from the Alexandria database"}, "ground_state": {"method": "r²SCAN", "program": "dft", "energy_above_hull_meV_per_atom": 19, "magnetic_order": "ferromagnetic"}, "notes_on_the_results": {"notes": ["By Löwdin's projections, Co1's d orbitals hold 7.70 electrons, and dxy + dx²−y² − (dxz + dyz)/2 − dz² is +0.04, with z along the axis of Vzz; Co2's d orbitals hold 7.75 electrons, and dxy + dx²−y² − (dxz + dyz)/2 − dz² is −0.02, with z along the axis of Vzz; Co3's d orbitals hold 7.77 electrons, and dxy + dx²−y² − (dxz + dyz)/2 − dz² is +0.03, with z along the axis of Vzz. These counts move charge from anions to cations, so they compare only between sites with like neighbours, and to about 0.03 electron. A positive imbalance makes Vzz more positive, but uneven p orbitals, which aren't counted, often outweigh it.", "At Fe1 and Fe2, a coarser mesh of k-points may change the gradient by up to a quarter, or by 0.04 × 10²¹ V/m² where it is small."]}, "run_times": {"this_property": ["r²SCAN single point with electric field gradients, 2 runs (8 atoms, spin-polarised): 49 s (2,048 k-points) and 1.9 min (5,324 k-points) on 16 vCPUs (AMD EPYC).", "r²SCAN single point (8 atoms, 1,323 k-points, spin-polarised): 31 s on 16 vCPUs (AMD EPYC).", "Together these used 51 vCPU-minutes."]}}